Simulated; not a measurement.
{"formula": "PdCu2Ga2", "space_group": "C2/m", "property": "electric field gradients and quadrupole couplings", "method": {"name": "r²SCAN", "program": "our DFT code", "known_error": "In our tests on 74 crystals, 83 quadrupole couplings of various elements lay typically 10% from the measured ones, and within 25% four times in five, though small ones can be far off."}, "notes": ["The gradients are for atoms at rest. Vzz is the tensor's principal value of largest size. A coupling is the size of eQVzz/h, for the isotope's tabulated quadrupole moment Q (Stone, IAEA, INDC(NDS)-0833, 2021).", "The gradient at Pd is what is left of large parts that cancel. In our repeats of gradients over 0.3 × 10²¹ V/m² that passed our other checks, our DFT code's and VASP's sizes differed by over a quarter at 3 of 36 sites of Pd and 12 of 55 of Pt."], "caution": "Some of these results are doubtful; see the notes after them.", "values": {"sites": {"Pd": {"Vzz_1e21_V_per_m2": -4.49, "asymmetry": 0.27, "isotope": "105Pd", "quadrupole_coupling_size_MHz": 71.7, "highest_NQR_line_MHz": 21.2}, "Cu": {"Vzz_1e21_V_per_m2": -1.52, "asymmetry": 0.08, "Vzz_axis": "at 48° to its shortest bond (to Ga)", "isotope": "63Cu", "quadrupole_coupling_size_MHz": 8.11, "highest_NQR_line_MHz": 4.06}, "Ga": {"Vzz_1e21_V_per_m2": -5.15, "asymmetry": 0.63, "isotope": "69Ga", "quadrupole_coupling_size_MHz": 21.3, "highest_NQR_line_MHz": 11.3}}}, "structure": {"cell": {"a": 8.27, "b": 3.507, "c": 6.162, "beta": 131.21}, "sites": [["Pd", "2a", 0, 0, 0], ["Cu", "4i", 0.3965, 0, 0.5919], ["Ga", "4i", 0.1931, 0, 0.7784]], "relaxed_in": "r²SCAN", "starting_structure": "a calculated one from the Alexandria database"}, "ground_state": {"method": "r²SCAN", "program": "our DFT code", "energy_above_hull_meV_per_atom": 64, "magnetic_order": "none"}, "notes_on_the_results": {"notes": ["By Löwdin's projections, Cu's d orbitals hold 9.74 electrons, and dxy + dx²−y² − (dxz + dyz)/2 − dz² is +0.01, with z along the axis of Vzz. These counts move charge from anions to cations, so they compare only between sites with like neighbours, and to about 0.03 electron. A positive imbalance makes Vzz more positive, but uneven p orbitals, which aren't counted, often outweigh it.", "At Pd and Ga, a coarser mesh of k-points may change the gradient by up to a quarter, or by 0.04 × 10²¹ V/m² where it is small."]}, "run_times": {"this_property": ["Our DFT code, r²SCAN single point with electric field gradients, 2 runs (5 atoms): 14 s (2,808 k-points) and 27 s (6,000 k-points) on 16 vCPUs (AMD EPYC).", "Our DFT code, r²SCAN single point (5 atoms, 1,296 k-points): 46 s on 4 vCPUs (AMD EPYC).", "Together these used 14 vCPU-minutes."]}}